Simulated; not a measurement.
{"formula": "Ba2NiRhIn4", "space_group": "Amm2", "property": "Bader charges", "method": {"name": "r²SCAN, with Bader's analysis of the density", "program": "our DFT code", "known_error": "In our tests on over 100 crystals, our DFT code's and VASP's mean charges of an element differed by 0.01 e in the median, and by about 0.3 e at most, in perchlorates, where our DFT code's match a calculation with all the electrons."}, "notes": ["Sites are numbered by element in the order of the structure's list, and are given only where an element's atoms differ by 0.05 e or more.", "A Bader charge is not an oxidation state: in a salt it's usually smaller, and in an alloy it also counts how the atoms share the space.", "Our own script averages the atoms' charges, and gives any maximum of the density on a bond between two like atoms of a non-metal or metalloid to those atoms.", "Electrons between the atoms, as in an electride, count as an atom's unless the density has a maximum there."], "structure": {"cell": {"a": 7.897, "b": 4.504, "c": 11.721}, "sites": [["Ba", "2a", 0, 0, 0], ["Ba", "2b", 0.5, 0, 0.0907], ["Ni", "2a", 0, 0, 0.2653], ["Rh", "2b", 0.5, 0, 0.8285], ["In", "4c", 0.1891, 0, 0.7157], ["In", "4c", 0.3025, 0, 0.3716]], "relaxed_in": "r²SCAN", "starting_structure": "a calculated one from the Open Quantum Materials Database"}, "values": {"mean_charges_e": {"Ba": 1.18, "Ni": -0.67, "Rh": -1.06, "In": -0.16}, "charges_of_unlike_sites_e": {"In1": -0.21, "In2": -0.11}, "mean_basin_volumes_Å3": {"Ba": 28.1, "Ni": 19.1, "Rh": 24.3, "In": 27.2}}, "ground_state": {"method": "r²SCAN", "program": "our DFT code", "energy_above_hull_meV_per_atom": 48, "magnetic_order": "none"}, "run_times": {"this_property": ["Our DFT code, r²SCAN single point with Bader charges (8 atoms, 540 k-points): 69 s on 4 vCPUs (AMD EPYC)."]}}